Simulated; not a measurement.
{"material": "amorphous SiO₂/largely crystalline HfO₂ with an oxide layer of 75% Tb and 25% P", "family": "dipole layers between amorphous silica and largely crystalline hafnia", "design": {"dopant": "Tb", "codopant": "P", "share": 25}, "added_cations_1e14_per_cm2": {"P": 1.81, "Tb": 5.44}, "method": "Learned potentials made this structure. NEP89 quenched the two films, and PET-MAD relaxed them, and then, with every mass set to 25 u, melted the middle of the stack at 5000 K, held it at 3200 K for 4.5 ps, cooled it to 1400 K in 9 ps and then to 100 K, and relaxed it. r²SCAN in our DFT code at 500 eV (PAW, Γ point, dipole correction) then relaxed it for up to 12 steps, towards 0.12 eV/Å. Atoms tagged 0 stayed where the potentials put them, and those tagged 2 moved as one body. The undoped stacks' and crystalline oxides' values were calculated beforehand in our DFT code, with the same PAW files. A threshold shift is the vacuum step of a blank, which is the same stack with a layer of HfO₂, less this stack's. The learned potential is poor for open 4f shells, so it melted Y in place of Tb, and only the DFT relaxation tells the two apart. There Tb is trivalent, with its 4f electrons held in the core, so their levels are left out of the gap. In trials with P alone, no chain of bonds joined the silica to the hafnia in 3 of 16 cells. The shift of such a cell is that of two separate faces with the oxide between them, and not of a bonded gate stack.", "check_against_measurements": "This method missed its check: for six elements, differences between mean shifts were 0.32 V off, where 0.25 was allowed and predicting no change gives 0.44. That supports a large change's direction, and not its size. The other quantities are unchecked. No measured shift was compared for P. No measured shift was compared for Tb.", "limits": "There is no silicon channel, gate metal or fixed charge, and the layer was put at the interface by hand. The potentials have no explicit long-range electrostatics. PET-MAD's energies favour large dipoles more than r²SCAN's do, so it probably exaggerates differences between layers. The slab's free faces can set its gap. The melt's height is fixed by an assumed volume for each oxide, which the added thickness mostly repeats.", "note": "This is one small glass. Its step scatters from glass to glass by 0.6 to 1.2 V, depending on the layer, so only the mean of many is a prediction. A state's shares are as our DFT code divides it among the atoms, and another division would give other shares.", "caution": "Some of these results are doubtful; see the notes after them.", "zero_of_the_shifts": "The blank only adds HfO₂ to HfO₂, which should shift nothing, yet its vacuum step lies 0.26 ± 0.05 V from that of the stack with no layer, for an unknown cause. So the zero of these shifts is unsure by about that much, and those from the blank were mostly more negative than the measured ones.", "threshold_shift_of_all_cells_V": {"mean": -0.314, "standard_error": 0.079, "cells": 126, "mean_from_the_stack_with_no_layer": -0.048}, "r2SCAN": {"vacuum_step_hafnia_less_silica_eV": -0.889, "slab_gap_eV": 4.53, "highest_filled_state_shares": {"Si": 0.0, "O": 0.95, "Hf": 0.05, "Tb": 0.0, "P": 0.0}, "lowest_empty_state_shares": {"Si": 0.11, "O": 0.57, "Hf": 0.18, "Tb": 0.13, "P": 0.0}, "threshold_shift_V": -1.133, "largest_force_left_eV_per_angstrom": 0.502, "dopants": {"P": {"effective_coordination_number": 3.91, "oxygen_bond_angstrom": 1.537, "share_of_its_oxygens_on_Si": 0.25, "share_of_its_oxygens_on_Hf": 0.12}, "Tb": {"effective_coordination_number": 5.21, "oxygen_bond_angstrom": 2.3, "share_of_its_oxygens_on_Si": 0.5, "share_of_its_oxygens_on_Hf": 0.38}}, "Si_O_Si_bridges": 42, "oxygens_on_one_Si": 12, "O_O_bonds": 0}, "structure_from_the_learned_potentials": {"cell_angstrom": [10.5, 10.5, 29.0], "elements": "Si O Si O Si O Si Si O O O Si O Si O O O Si O O O O Si O Si O O O O Si O O O O O O Si Si Si Si Si O O O O O Si O O O O O O O O O Si O O O Si Si O O O Si O Si O O Si Si O O Hf Hf O O Hf O Hf O O O O Hf Hf O Hf O Hf O O Hf O O O O O Hf O Hf O O O O Hf O O O O Hf O O Hf O O Hf Hf O O Hf O Hf Hf O Hf O O O Hf O O O Hf O O O O O O Hf Hf O O O O Tb O O O O P O P O Tb O Tb O O Tb Tb Tb O O", "tags": "0101000011111101111111011001100100101110100001111000001000010100110100101212211221211221122211122111212111112212111122111222121212212212221212221111111111111111111111", "positions_angstrom": [[3.743, 9.258, 7.227], [5.896, 5.732, 12.344], [0.996, 9.025, 6.386], [3.566, 1.511, 10.561], [5.669, 6.847, 7.393], [3.729, 0.395, 7.441], [1.188, 6.043, 6.066], [9.689, 3.949, 5.835], [9.706, 0.532, 12.728], [9.344, 6.794, 18.13], [7.135, 3.363, 12.591], [8.726, 1.197, 9.323], [1.496, 7.706, 10.406], [1.503, 4.008, 10.65], [6.398, 7.084, 8.818], [9.592, 8.601, 12.205], [1.692, 5.217, 11.738], [6.713, 9.026, 13.569], [0.201, 4.476, 9.839], [8.84, 10.27, 10.184], [5.318, 8.311, 13.148], [10.105, 4.579, 16.335], [3.985, 4.706, 6.188], [6.889, 9.778, 14.982], [9.845, 3.088, 15.548], [5.349, 4.508, 5.262], [6.988, 3.467, 7.096], [8.899, 2.313, 10.44], [1.434, 7.374, 13.132], [10.188, 5.199, 8.501], [9.614, 4.097, 7.462], [1.243, 2.466, 11.256], [8.946, 6.193, 8.785], [3.477, 3.138, 6.426], [3.643, 6.954, 11.733], [4.702, 2.614, 8.508], [4.812, 6.81, 12.834], [8.662, 7.217, 12.437], [4.098, 2.915, 9.946], [4.295, 1.884, 7.123], [6.359, 4.35, 11.59], [2.595, 9.152, 6.078], [4.532, 5.652, 7.438], [8.241, 4.316, 5.13], [0.747, 9.041, 7.996], [2.809, 3.891, 9.726], [2.03, 6.851, 11.716], [7.887, 7.223, 11.011], [9.454, 5.919, 12.883], [8.18, 1.117, 6.091], [0.695, 7.567, 5.719], [9.844, 1.242, 8.101], [0.072, 10.287, 5.898], [0.232, 5.026, 5.249], [1.575, 10.358, 10.08], [2.716, 5.594, 5.663], [6.854, 4.629, 5.944], [5.634, 1.477, 6.311], [7.288, 1.22, 8.502], [5.061, 3.593, 11.005], [9.772, 1.103, 6.449], [8.832, 10.037, 11.781], [5.046, 8.304, 6.891], [3.22, 8.6, 8.62], [7.181, 4.873, 10.27], [7.586, 6.335, 9.683], [6.85, 6.189, 6.454], [1.744, 8.909, 9.297], [0.929, 5.877, 7.677], [10.278, 2.436, 5.651], [2.119, 1.038, 11.05], [7.044, 1.832, 7.006], [4.625, 0.627, 13.579], [2.979, 3.192, 21.858], [0.131, 1.483, 18.428], [1.73, 6.684, 23.444], [5.834, 4.939, 23.868], [6.882, 1.426, 19.899], [2.685, 10.22, 19.752], [0.584, 4.935, 23.87], [1.731, 3.186, 23.444], [4.102, 4.904, 20.173], [8.229, 3.186, 21.858], [2.606, 9.888, 14.687], [4.092, 8.462, 20.266], [9.642, 8.434, 22.34], [6.981, 3.187, 23.445], [1.543, 4.948, 19.935], [2.672, 3.23, 19.792], [0.586, 8.435, 23.864], [4.393, 8.438, 22.34], [5.508, 10.188, 22.054], [5.149, 5.222, 16.349], [2.731, 6.673, 19.738], [1.214, 10.191, 18.193], [0.586, 1.437, 23.867], [8.228, 6.69, 21.857], [9.163, 9.796, 17.962], [0.214, 1.89, 16.291], [5.235, 4.887, 18.382], [3.027, 4.94, 23.816], [7.988, 6.802, 19.662], [0.256, 6.683, 22.054], [2.567, 1.867, 14.317], [1.337, 6.693, 18.141], [6.808, 5.139, 19.681], [5.351, 8.522, 18.657], [9.411, 8.443, 20.181], [0.259, 3.187, 22.054], [2.977, 10.186, 21.856], [9.42, 1.218, 20.092], [9.643, 4.935, 22.341], [1.348, 3.195, 18.134], [1.573, 1.478, 19.929], [7.977, 10.197, 19.695], [4.859, 1.647, 16.406], [8.278, 1.44, 23.816], [1.73, 10.185, 23.441], [0.217, 8.401, 18.576], [1.615, 8.428, 20.023], [4.119, 1.476, 20.13], [9.644, 1.437, 22.34], [5.835, 1.437, 23.869], [6.979, 6.687, 23.443], [7.846, 3.252, 19.701], [3.028, 8.437, 23.815], [0.048, 4.967, 18.433], [3.027, 1.438, 23.809], [3.901, 3.292, 18.175], [8.275, 4.938, 23.813], [4.393, 4.938, 22.341], [9.302, 3.154, 18.381], [8.278, 8.437, 23.816], [8.227, 10.188, 21.859], [5.35, 1.386, 18.383], [5.507, 3.187, 22.056], [2.978, 6.687, 21.857], [5.836, 8.44, 23.867], [4.04, 10.128, 18.282], [0.254, 10.186, 22.054], [4.212, 6.231, 14.251], [4.395, 1.437, 22.338], [6.981, 10.187, 23.445], [5.507, 6.689, 22.053], [6.56, 10.168, 18.094], [10.119, 8.019, 15.353], [2.784, 4.708, 15.53], [2.693, 2.607, 16.328], [4.834, 3.744, 14.394], [6.832, 7.333, 17.811], [4.227, 6.765, 18.363], [7.292, 9.953, 12.346], [3.14, 0.546, 13.845], [0.059, 3.583, 14.121], [4.271, 4.942, 15.134], [6.446, 3.188, 18.188], [0.602, 9.29, 13.904], [9.324, 5.042, 20.127], [8.134, 8.51, 16.419], [6.811, 8.483, 20.097], [7.706, 7.697, 13.693], [0.394, 5.794, 14.534], [6.148, 1.936, 14.713], [9.225, 2.742, 12.521], [8.366, 2.569, 15.075], [2.283, 0.244, 12.477]]}, "structure_after_r2SCAN": {"cell_angstrom": [10.5, 10.5, 29.0], "elements": "Si O Si O Si O Si Si O O O Si O Si O O O Si O O O O Si O Si O O O O Si O O O O O O Si Si Si Si Si O O O O O Si O O O O O O O O O Si O O O Si Si O O O Si O Si O O Si Si O O Hf Hf O O Hf O Hf O O O O Hf Hf O Hf O Hf O O Hf O O O O O Hf O Hf O O O O Hf O O O O Hf O O Hf O O Hf Hf O O Hf O Hf Hf O Hf O O O Hf O O O Hf O O O O O O Hf Hf O O O O Tb O O O O P O P O Tb O Tb O O Tb Tb Tb O O", "tags": "0101000011111101111111011001100100101110100001111000001000010100110100101212211221211221122211122111212111112212111122111222121212212212221212221111111111111111111111", "positions_angstrom": [[3.743, 9.258, 7.227], [5.917, 5.872, 12.236], [0.996, 9.025, 6.386], [3.565, 1.614, 10.58], [5.669, 6.847, 7.393], [3.729, 0.395, 7.441], [1.188, 6.043, 6.066], [9.689, 3.949, 5.835], [9.716, 0.63, 12.658], [9.143, 6.848, 17.725], [7.025, 3.392, 12.468], [8.726, 1.191, 9.286], [1.413, 7.79, 10.375], [1.485, 4.071, 10.649], [6.398, 7.084, 8.818], [9.612, 8.691, 12.215], [1.662, 5.318, 11.722], [6.632, 9.218, 13.34], [0.16, 4.521, 9.872], [8.951, 10.277, 10.113], [5.288, 8.448, 12.874], [10.013, 4.642, 16.008], [3.985, 4.706, 6.188], [6.736, 10.056, 14.702], [9.801, 3.156, 15.264], [5.349, 4.508, 5.262], [6.988, 3.467, 7.096], [8.867, 2.344, 10.348], [1.477, 7.53, 13.09], [10.188, 5.199, 8.501], [9.614, 4.097, 7.462], [1.214, 2.515, 11.196], [8.946, 6.193, 8.785], [3.477, 3.138, 6.426], [3.62, 7.024, 11.516], [4.702, 2.614, 8.508], [4.786, 6.937, 12.624], [8.658, 7.337, 12.432], [4.048, 3.002, 9.899], [4.295, 1.884, 7.123], [6.302, 4.452, 11.514], [2.595, 9.152, 6.078], [4.532, 5.652, 7.438], [8.241, 4.316, 5.13], [0.747, 9.041, 7.996], [2.739, 3.948, 9.658], [2.008, 6.966, 11.662], [7.923, 7.297, 10.988], [9.44, 6.071, 12.959], [8.18, 1.117, 6.091], [0.695, 7.567, 5.719], [9.844, 1.242, 8.101], [0.072, 10.287, 5.898], [0.232, 5.026, 5.249], [1.598, 10.461, 9.942], [2.716, 5.594, 5.663], [6.854, 4.629, 5.944], [5.634, 1.477, 6.311], [7.288, 1.22, 8.502], [4.974, 3.811, 10.886], [9.772, 1.103, 6.449], [8.89, 10.108, 11.708], [5.046, 8.304, 6.891], [3.22, 8.6, 8.62], [7.226, 4.915, 10.252], [7.607, 6.383, 9.682], [6.85, 6.189, 6.454], [1.746, 8.962, 9.275], [0.929, 5.877, 7.677], [10.278, 2.436, 5.651], [2.099, 1.102, 10.97], [7.044, 1.832, 7.006], [4.626, 0.695, 13.277], [2.744, 3.282, 21.423], [-0.081, 1.524, 18.063], [1.495, 6.774, 23.01], [5.598, 5.029, 23.433], [6.65, 1.494, 19.487], [2.466, 10.277, 19.308], [0.349, 5.025, 23.436], [1.496, 3.276, 23.009], [3.885, 4.984, 19.756], [7.993, 3.276, 21.424], [2.604, 10.257, 14.673], [3.849, 8.549, 19.828], [9.407, 8.524, 21.905], [6.745, 3.277, 23.01], [1.336, 5.044, 19.548], [2.459, 3.299, 19.383], [0.351, 8.525, 23.43], [4.158, 8.528, 21.905], [5.272, 10.278, 21.62], [5.048, 5.244, 16.0], [2.515, 6.749, 19.287], [1.062, 10.297, 17.708], [0.351, 1.527, 23.432], [7.992, 6.78, 21.423], [8.996, 10.038, 17.603], [0.142, 1.901, 15.917], [5.055, 4.95, 18.024], [2.792, 5.03, 23.382], [7.793, 6.898, 19.247], [0.021, 6.773, 21.62], [2.634, 2.124, 13.837], [1.165, 6.699, 17.629], [6.622, 5.217, 19.273], [5.145, 8.598, 18.253], [9.206, 8.54, 19.69], [0.023, 3.277, 21.619], [2.742, 10.276, 21.422], [9.17, 1.371, 19.706], [9.408, 5.025, 21.906], [1.14, 3.265, 17.767], [1.348, 1.528, 19.534], [7.771, 10.282, 19.301], [4.673, 1.757, 16.015], [8.042, 1.53, 23.381], [1.494, 10.275, 23.007], [0.034, 8.468, 17.948], [1.385, 8.484, 19.45], [3.894, 1.562, 19.704], [9.408, 1.527, 21.906], [5.6, 1.527, 23.435], [6.744, 6.778, 23.008], [7.67, 3.311, 19.27], [2.793, 8.527, 23.38], [-0.137, 5.039, 18.074], [2.792, 1.529, 23.375], [3.715, 3.356, 17.78], [8.039, 5.028, 23.378], [4.158, 5.028, 21.906], [9.099, 3.205, 17.912], [8.043, 8.527, 23.382], [7.992, 10.278, 21.424], [5.152, 1.464, 17.996], [5.272, 3.277, 21.621], [2.743, 6.777, 21.423], [5.601, 8.53, 23.432], [3.856, 10.218, 17.862], [0.019, 10.276, 21.62], [4.121, 6.397, 14.023], [4.16, 1.527, 21.904], [6.746, 10.277, 23.011], [5.272, 6.779, 21.618], [6.383, 10.228, 17.663], [10.193, 8.435, 15.607], [2.676, 4.768, 15.157], [2.525, 2.625, 15.972], [4.757, 3.912, 13.958], [6.646, 7.429, 17.432], [4.049, 6.831, 17.946], [7.307, 10.067, 12.126], [3.154, 0.721, 13.609], [0.12, 3.633, 13.885], [4.169, 5.024, 14.786], [6.266, 3.251, 17.774], [0.616, 9.486, 13.942], [9.107, 5.088, 19.718], [7.915, 8.72, 16.12], [6.58, 8.573, 19.702], [7.661, 7.914, 13.638], [0.6, 5.763, 14.39], [6.083, 2.083, 14.402], [9.17, 2.836, 12.386], [8.347, 2.668, 14.742], [2.254, 0.213, 12.341]]}, "notes_on_the_results": {"known_limit": "Where our DFT code holds a lanthanide's 4f shell in the core, it uses pslibrary's PAW files with an added f projector. That projector was set by agreement with VASP, so a repeat in VASP isn't wholly independent. "}, "run_times": ["melt and quench of 2 cells with the learned potential PET-MAD, 64 runs (166 atoms): 2,420 to 5,360 s each on 4 vCPUs (AMD EPYC, Intel Xeon).", "r²SCAN relaxation in our DFT code, 128 runs (166 atoms): 146 to 1,028 s each on 16 vCPUs (AMD EPYC, Intel Xeon).", "HSE06 single point in our DFT code, 4 runs (166 atoms): 544 to 955 s each on 16 vCPUs (AMD EPYC, Intel Xeon)."]}